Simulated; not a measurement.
{"formula": "Pt5Se4", "space_group": "P2_1/c", "property": "surface energy and work function", "of": {"face": "(0 0 1)", "termination": "Pt, with 2 Se at 0.35 Å beneath it as cut"}, "method": {"name": "r²SCAN on a slab", "program": "dft", "known_error": "In our r²SCAN tests, work functions were 0.2 eV too low on average and up to 0.7 (37 faces of 16 crystals), and five elements' mean surface energies within 21% of measurement; compounds' are untested."}, "notes": ["The surface stress is rough: in our test on one face of a metal, it went from 0.8 to 1.9 N/m with the mesh and the thickness.", "The cut breaks 13.0 Pt–Se (2.58 to 2.63 Å) bonds per nm², for the two new faces together.", "The slab is bare and stoichiometric. A learned potential (PET-OMat) chose its cut and starting positions, from which r²SCAN relaxed it. A reconstruction may have been missed, and no other thickness was tried.", "The values leave out spin–orbit coupling."], "structure": {"cell": {"a": 6.622, "b": 4.648, "c": 11.21, "beta": 101.6}, "sites": [["Pt", "2a", 0, 0, 0], ["Pt", "4e", 0.2232, 0.1616, 0.673], ["Pt", "4e", 0.3315, 0.6684, 0.0023], ["Se", "4e", 0.0887, 0.135, 0.3622], ["Se", "4e", 0.4861, 0.5399, 0.3559]], "relaxed_in": "r²SCAN", "starting_structure": "a measured one from the Crystallography Open Database", "slab": {"atoms": 18, "thickness_A": 11.0, "surface_cell": {"a": 4.65, "b": 6.62, "gamma": 90.0}}}, "values": {"surface_energy_J_per_m2": 0.54, "work_function_eV": 5.33, "tensile_surface_stress_averaged_over_directions_N_per_m": 1.0, "outer_atoms_move_out_from_slab_middle_A": {"Pt": -0.2}}, "ground_state": {"method": "r²SCAN", "program": "dft", "energy_above_hull_meV_per_atom": 0, "magnetic_order": "none"}, "run_times": {"this_property": ["The learned potential PET-OMat, first guess at the structure, which DFT may not use (18 atoms): 8 s on 4 vCPUs (Intel Xeon).", "The learned potential PET-OMat, screening and relaxations of candidate slabs, 3 runs (at most 112 atoms): from 70 s (1 face) to 5.5 min (14 faces) on 16 vCPUs (AMD EPYC), summing to 7.9 min.", "r²SCAN relaxation in a fixed cell, 3 runs (cell with vacuum): from 32 s (18 atoms, 48 k-points, 5 steps) to 1.9 min (36 atoms, 32 k-points, 6 steps) on 16 vCPUs (AMD EPYC), summing to 3.6 min.", "r²SCAN single point, 2 runs (18 atoms): 89 s (648 k-points) and 3.1 min (108 k-points, cell with vacuum) on 4 vCPUs.", "r²SCAN single point, 4 runs: from 37 s (18 atoms, 660 k-points) to 65 s (36 atoms, 60 k-points, cell with vacuum) on 16 vCPUs (AMD EPYC), summing to 3.5 min.", "Together these used 4.3 vCPU-hours.", "These runs were for 3 cuts of its faces together."]}}